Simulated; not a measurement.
{"formula": "PtRh2Te2", "space_group": "Ibam", "property": "relaxed structure and formation energy", "method": {"name": "r²SCAN", "program": "our DFT code", "known_error": "On compounds other than oxides and halides in our tests, it missed measured formation enthalpies by 0.06 eV per atom and volumes by 1.6% on average. Its competing phases and elements may have used any of our builds. Put on one zero, their energies agreed within 0.13 meV per atom in nine of ten, but about one magnetic run in fifty ended in another state."}, "notes": ["A learned potential took the relaxation's first steps, and DFT finished it. No distortion of lower symmetry was looked for, except any that an order of spins or orbitals brings, so the crystal may be unstable against one.", "The values with spin–orbit coupling rest on a further run, with no atom moved. All the others leave it out. In our tests on six compounds, our DFT code and VASP differed by 0.01 eV per atom on average in the coupling's effect on the formation energy.", "The hull is built from a list of measured and predicted phases of these elements, in the same method. Most of those were relaxed by a learned potential and then loosely by DFT, which in a few left the potential's cell as it was.", "In our tests the cohesive energies of 22 transition metals missed by 0.4 eV per atom on average, and a compound carries its elements' errors in proportion.", "The states at the Fermi level are averaged over about 0.1 eV.", "The formation energy is relative to fcc Pt, fcc Rh and trigonal Te.", "Our list of phases has no other structure of this formula, so none was compared."], "structure": {"cell": {"a": 6.567, "b": 10.808, "c": 5.299}, "sites": [["Pt", "4a", 0, 0, 0.25], ["Rh", "8j", 0.1292, 0.3893, 0], ["Te", "8j", 0.249, 0.652, 0]], "relaxed_in": "r²SCAN", "before_relaxation": {"source": "a calculated one from the Alexandria database", "space_group": "Ibam", "cell": {"a": 6.597, "b": 10.882, "c": 5.335}, "sites": [["Pt", "4a", 0, 0, 0.25], ["Rh", "8j", 0.1305, 0.3911, 0], ["Te", "8j", 0.2493, 0.6534, 0]]}}, "values": {"formation_energy_eV_per_atom": -0.256, "energy_above_hull_meV_per_atom": 67, "cohesive_energy_eV_per_atom": 4.48, "band_gap_eV": 0.0, "states_at_fermi_level_per_eV_per_atom": 0.3, "unenhanced_sommerfeld_coefficient_mJ_per_K2_per_mol_of_atoms": 0.7, "density_g_per_cm3": 11.58, "volume_Å3_per_atom": 18.81, "magnetic_order": "none", "formation_energy_with_spin_orbit_eV_per_atom": -0.23, "band_gap_with_spin_orbit_eV": 0.0, "states_at_fermi_level_with_spin_orbit_per_eV_per_atom": 0.32, "dimensions_of_bonding": 3, "is_polar": false, "nearest_neighbours_Å": {"Rh–Te": 2.52, "Pt–Pt": 2.65}, "neighbours": {"Pt": "2 Pt at 2.65 Å, 4 Te at 2.68 Å and 4 Rh at 3.02 Å [PtTe₄ tetrahedron, angles 104 to 121°]", "Rh": "5 Te at 2.52 to 2.95 Å, 3 Rh (1 at 2.93 and 2 at 3.15 Å) and 2 Pt at 3.02 Å", "Te": "5 Rh at 2.52 to 2.95 Å and 2 Pt at 2.68 Å"}, "lowest_mixture_of_other_formulas": [{"formula": "RhTe", "space_group": "P2_1/c", "share_of_atoms": 0.48, "formation_energy_eV_per_atom": -0.397, "structure_is_by_analogy": true}, {"formula": "PtRh2Te4", "space_group": "Fd-3m", "share_of_atoms": 0.28, "formation_energy_eV_per_atom": -0.447, "structure_is_from": "our own calculations"}, {"formula": "RhPt2", "space_group": "Immm", "share_of_atoms": 0.24, "formation_energy_eV_per_atom": -0.028, "structure_is_from": "Alexandria"}], "energy_above_that_mixture_meV_per_atom": 67}, "notes_on_the_results": {"notes": ["Through its 4 Te, Pt shares edges with 2 Pt and 4 Rh, and corners with 12 Rh. Through its 5 Te, Rh shares edges with 2 Pt and 7 Rh, and corners with 6 Pt and 6 Rh (Rh–Te–Rh 117 to 178°).", "No lower state came from starting with parallel spins.", "Its electrons could fill whole bands, but these overlap the next by at least 0.91 eV."]}, "run_times": {"relaxation_and_ground_state": ["The learned potential PET-MAD, first guess at the structure, which DFT may not use (10 atoms): 14 s on 4 vCPUs (AMD EPYC).", "Our DFT code, r²SCAN single point, 5 runs (10 atoms): from 10 s (160 k-points, light settings) to 34 s (576 k-points) on 4 vCPUs (AMD EPYC), summing to 93 s.", "Our DFT code, r²SCAN relaxation (10 atoms, 240 k-points, 5 steps): 13 s on 16 vCPUs (AMD EPYC).", "Our DFT code, r²SCAN single point with band energies (10 atoms, 240 k-points, bands at 193 k-points): 13 s on 16 vCPUs (AMD EPYC).", "Our DFT code, r²SCAN single point with density of states (10 atoms, 135 k-points, 1,080-point k-mesh for the density of states): 13 s on 16 vCPUs (AMD EPYC).", "Our DFT code, r²SCAN+SOC single point with density of states (10 atoms, 135 k-points, 1,080-point k-mesh for the density of states): 44 s on 16 vCPUs (AMD EPYC).", "Together these used 29 vCPU-minutes."]}}